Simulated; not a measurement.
{"formula": "La2AuGaTe5", "space_group": "Cmc2_1", "property": "refractive index and optical absorption", "method": {"name": "r²SCAN with spin–orbit coupling, by independent particles, with the shift that would give HSE06's gap without the coupling, and without excitons, local fields or phonons", "program": "dft"}, "notes": ["Optical spectrum by independent particles, in the DFT code with r²SCAN and spin–orbit coupling, on the structure that r²SCAN+rVV10 relaxed, without excitons, local fields or phonons. Each transition is smeared by 0.1 eV, which limits how well an onset is placed.", "The remaining notes are on the crystal's structure and ground state.", "The ground state's band edges weren't searched for again with spin–orbit coupling, so its gap with that may be too wide. The ground state's two gaps alone don't show whether spin–orbit coupling has inverted the bands.", "Without spin–orbit coupling, a narrow gap in r²SCAN+rVV10 of a compound of Sb, Te, Hg or Tl can be too wide as well as too narrow.", "With spin–orbit coupling a gap in r²SCAN+rVV10 is usually too narrow, unless the bands are inverted, so it needn't be nearer the real one than the gap without."], "caution": "Some of these results are doubtful; see the notes after them.", "values": {"refractive_index_at_589_nm": null, "onset_of_direct_absorption_at_1_per_μm_eV": null}, "structure": {"cell": {"a": 4.426, "b": 19.579, "c": 12.845}, "sites": [["La", "4a", 0, 0.114, 0], ["La", "4a", 0, 0.1289, 0.3815], ["Au", "4a", 0, 0.2633, 0.5604], ["Ga", "4a", 0, 0.4201, 0.2217], ["Te", "4a", 0, 0.0428, 0.616], ["Te", "4a", 0, 0.3102, 0.0372], ["Te", "4a", 0, 0.3103, 0.3393], ["Te", "4a", 0, 0.3696, 0.689], ["Te", "4a", 0, 0.4986, 0.3962]], "relaxed_in": "r²SCAN+rVV10", "starting_structure": "a calculated one from the Alexandria database"}, "ground_state": {"method": "r²SCAN+rVV10", "program": "dft", "energy_above_hull_meV_per_atom": 74, "magnetic_order": "none"}, "notes_on_the_results": {"notes": ["Since the unshifted direct gap with the coupling is so narrow, none of the figures in these notes is given as a value.", "Every transition is moved up by 0.22 eV, which without the coupling would make the least direct gap 0.47 eV, as in HSE06. The coupling narrows r²SCAN's least direct gap by 0.16 eV, to 0.08 eV, which the shift makes 0.30 eV. It narrows r²SCAN's band gap by 0.14 eV, and the same change turns the 0.45 eV in HSE06 into 0.30 eV.", "Averaged over polarisations, absorption reaches 1 per μm (10⁴ cm⁻¹) at 0.30 eV, which is at the band gap of 0.30 eV, and 10 per μm at 1.59 eV. At 589 nm (2.10 eV) it is 24 per μm.", "Some polarisation reaches 1 per μm at 0.30 eV, and at 0.55 eV all of them do, a spread of 0.25 eV. By axis, it is first reached at 0.30 eV along a, 0.30 eV along b and 0.51 eV along c.", "Up to 7 eV, the mean ε₂, smoothed by 0.1 eV, has a peak of 13 at 3.8 eV.", "With the ions held, the mean permittivity is 16.30 in the static limit, for a long-wave index of 4.04 and a birefringence of 0.626. At 589 nm the mean refractive index is 4.00 (3.96 along a, 4.03 along b and 3.99 along c), with a birefringence of 0.067. That photon's energy lies above the direct gap, so the index there is the real part of a complex one, and can change fast with the wavelength. The mean index doesn't rise from 656 nm to 486, where it is 4.02 and 3.77, so it has no Abbe number.", "Sunlight (AM1.5G) offers 68.9 mA/cm² above the band gap of 0.30 eV, of which a film 500 nm thick on a mirror, with no reflection at its front, absorbs 65.8. With only the radiative loss of a perfect absorber with that gap, the film's efficiency would be 5.0%.", "Without the coupling, by the same functional and shift, absorption would reach 1 per μm at 0.53 eV, which is 0.08 eV above its band gap of 0.45 eV; the spread between polarisations would be 0.68 eV; at 589 nm the absorption would be 23 per μm and the index 4.02; the film's efficiency would be 11.3%.", "The shift exceeds the unshifted direct gap with the coupling, so the strength of the absorption near the edge is uncertain. The coupling could be strong enough here to have inverted the bands, which this crystal's symmetry wouldn't show. If it has, this isn't an ordinary insulator's spectrum. With the coupling the unshifted direct gap is under 0.15 eV. In this sum one k-point at so narrow a gap stands for its whole cell of the mesh, or is missed, so the absorption near the edge and the permittivity can be out several times over. r²SCAN misplaces the f levels of La, so the transitions from or to them are unreliable."], "on_the_method": {"known_error": "Our tests don't cover a spectrum that fails its checks."}}, "run_times": {"this_property": ["r²SCAN single point, 2 runs (18 atoms): 22 s (20 k-points) and 63 s (80 k-points) on 4 vCPUs (AMD EPYC).", "r²SCAN single point with band energies, 2 runs (18 atoms, 80 k-points): 28 s (bands at 11 k-points) and 41 s (bands at 69 k-points) on 16 vCPUs (AMD EPYC).", "HSE06 single point with band energies, 2 runs (18 atoms, 24 k-points): 34 s (bands at 3 k-points) and 48 s (bands at 4 k-points) on 32 vCPUs (AMD EPYC).", "r²SCAN+SOC single point with band energies (18 atoms, 48 k-points, with a search for the band edges over many further k-points): 65 s on 16 vCPUs (AMD EPYC).", "r²SCAN+SOC ground state and band symmetries (18 atoms, 72 k-points): 9.8 min on 16 vCPUs (AMD EPYC).", "r²SCAN+SOC single point with independent-particle optics (18 atoms, 81 k-points, 648-point k-mesh for the optics, 558 bands): 22 min on 16 vCPUs (AMD EPYC).", "r²SCAN single point with independent-particle optics (18 atoms, 81 k-points, 648-point k-mesh for the optics, 279 bands): 3.2 min on 16 vCPUs (AMD EPYC).", "r²SCAN single point with independent-particle optics (18 atoms, 81 k-points, 279 bands, k·p interpolation between the k-points): 5.2 min on 4 vCPUs (AMD EPYC).", "Together these used 11 vCPU-hours."]}}